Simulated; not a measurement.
{"formula": "Ag2MgSnSe4", "space_group": "I-42m", "property": "electronic permittivity and Born charges", "method": {"name": "HSE06 perturbation theory, with the ions held, on the structure from r²SCAN+rVV10", "program": "dft", "known_error": "In our tests of HSE06 on 19 crystals without moments, the electronic permittivity was typically 2% from the measured one, and at worst 35% too low."}, "notes": ["The structure's stability wasn't tested in HSE06.", "The values leave out spin–orbit coupling.", "The remaining notes are on the crystal's structure and ground state.", "r²SCAN+rVV10 puts Cu's and Ag's filled d levels too high, so such a compound's gap is typically 0.6 to 1.1 eV too narrow, and can close."], "caution": "Some of these results are doubtful; see the notes after them.", "values": {"electronic_permittivity": null, "refractive_index": null, "principal_refractive_indices": null, "birefringence": null, "reflectance_below_the_gap": null, "electronic_polarisability_Å3_per_formula_unit": null, "electronic_permittivity_tensor": null, "born_charges_e": null}, "structure": {"cell": {"a": 5.906, "c": 12.373}, "sites": [["Ag", "4d", 0, 0.5, 0.25], ["Mg", "2a", 0, 0, 0], ["Sn", "2b", 0, 0, 0.5], ["Se", "8i", 0.2475, 0.2475, 0.3788]], "relaxed_in": "r²SCAN+rVV10", "starting_structure": "a calculated one, made by putting other elements into a structure from the Materials Project or the Crystallography Open Database and relaxing it with the learned potential PET-OMat"}, "ground_state": {"method": "r²SCAN+rVV10", "program": "dft", "energy_above_hull_meV_per_atom": 32, "magnetic_order": "none"}, "notes_on_the_results": {"notes": ["The numbers that follow are only as calculated, and are too unsure to count as results. The response to a field didn't converge with the k-points of our usual mesh, and no finer one was run.", "Electronic permittivity ε∞, with the ions held: 6.00 in the plane of a and b and 6.56 along c, with a mean of 6.19. Well below the gap and above the vibrations, the mean gives a refractive index of 2.488, and the birefringence is 0.112, with the higher index for a field along c.", "Born charges in e, as means over directions: Ag +1.19, Mg +1.99 (principal values +1.34, +2.32 and +2.32), Sn +2.87, Se −1.81 (principal values −2.41, −1.65 and −1.37).", "Where the gap without exact exchange is narrow or closed, as it is here, HSE06's electronic permittivity can be far off.", "The remaining notes are on the crystal's structure and ground state.", "Another structure of this formula, one from Alexandria in space group I-4, lies 13 meV per atom below the crystal."]}, "run_times": {"this_property": ["HSE06 single point (8 atoms, 36 k-points): 24 s on 16 vCPUs (AMD EPYC).", "HSE06 DFPT permittivity and Born charges with their ground state (8 atoms, 36 k-points): 17 min on 16 vCPUs (AMD EPYC).", "Together these used 4.6 vCPU-hours."]}}